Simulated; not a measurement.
{"material": "amorphous SiO₂/largely crystalline HfO₂ with an oxide layer of 50% Sr and 50% V", "family": "dipole layers between amorphous silica and largely crystalline hafnia", "design": {"dopant": "V", "codopant": "Sr", "share": 50}, "added_cations_1e14_per_cm2": {"Sr": 3.63, "V": 3.63}, "method": "Learned potentials made this structure. NEP89 quenched the two films, and PET-MAD relaxed them, and then, with every mass set to 25 u, melted the middle of the stack at 5000 K, held it at 3200 K for 4.5 ps, cooled it to 1400 K in 9 ps and then to 100 K, and relaxed it. r²SCAN at 500 eV (PAW, Γ point, dipole correction) then relaxed it for up to 12 steps, towards 0.12 eV/Å. Atoms tagged 0 stayed where the potentials put them, and those tagged 2 moved as one body. The undoped stacks' and crystalline oxides' values were calculated beforehand in the DFT code, with the same PAW files. A threshold shift is the vacuum step of a blank, which is the same stack with a layer of HfO₂, less this stack's.", "check_against_measurements": "This method missed its check: for six elements, differences between mean shifts were 0.32 V off, where 0.25 was allowed and predicting no change gives 0.44. That supports a large change's direction, and not its size. The other quantities are unchecked. Measured with Sr alone, in other stacks: the most negative of five caps of unknown dose (Kirsch et al., Applied Physics Letters, 2008), whose shifts were 0.25 to 0.6 V in size (Sivasubramani et al., VLSI Symposium 2007). No measured shift was compared for V.", "limits": "There is no silicon channel, gate metal or fixed charge, and the layer was put at the interface by hand. The potentials have no explicit long-range electrostatics. PET-MAD's energies favour large dipoles more than r²SCAN's do, so it probably exaggerates differences between layers. The slab's free faces can set its gap. The melt's height is fixed by an assumed volume for each oxide, which the added thickness mostly repeats.", "note": "This is one small glass. Its step scatters from glass to glass by 0.6 to 1.2 V, depending on the layer, so only the mean of many is a prediction. A state's shares are as the DFT code divides it among the atoms, and another division would give other shares.", "zero_of_the_shifts": "The blank only adds HfO₂ to HfO₂, which should shift nothing, yet its vacuum step lies 0.26 ± 0.05 V from that of the stack with no layer, for an unknown cause. So the zero of these shifts is unsure by about that much, and those from the blank were mostly more negative than the measured ones.", "threshold_shift_of_all_cells_V": {"mean": -0.648, "standard_error": 0.08, "cells": 126, "mean_from_the_stack_with_no_layer": -0.387}, "r2SCAN": {"vacuum_step_hafnia_less_silica_eV": -0.811, "slab_gap_eV": 1.904, "highest_filled_state_shares": {"O": 0.96, "Si": 0.0, "Hf": 0.04, "V": 0.0, "Sr": 0.0}, "lowest_empty_state_shares": {"O": 0.28, "Si": 0.02, "Hf": 0.0, "V": 0.7, "Sr": 0.0}, "threshold_shift_V": -1.133, "largest_force_left_eV_per_angstrom": 1.186, "dopants": {"Sr": {"effective_coordination_number": 5.5, "oxygen_bond_angstrom": 2.535, "share_of_its_oxygens_on_Si": 0.33, "share_of_its_oxygens_on_Hf": 0.48}, "V": {"effective_coordination_number": 3.8, "oxygen_bond_angstrom": 1.722, "share_of_its_oxygens_on_Si": 0.35, "share_of_its_oxygens_on_Hf": 0.47}}, "Si_O_Si_bridges": 45, "oxygens_on_one_Si": 7, "O_O_bonds": 0}, "structure_from_the_learned_potentials": {"cell_angstrom": [10.5, 10.5, 30.0], "elements": "O O O O O Si Si O Si Si Si Si O O O O O O Si O O O Si O Si Si O Si Si O O O O O O Si O O O O Si O O O O Si Si Si O O O Si Si Si O O O O O O O Si O O O Si O O Si Si O O Hf Hf O Hf Hf O Hf O O O O O Hf O O O O Hf O O Hf Hf Hf Hf Hf O Hf O O Hf Hf O O O O O O O O Hf O O Hf O Hf O O O O O Hf O O Hf O O O O O Hf O O O O Hf O Hf O O O Hf O O O V O Sr Sr V Sr V O O O O O O O O O O Sr O V", "tags": "1110001010101101001111000100110001011100111010110101001111011100011100002121211222111211111221211111222121112222222222212111111221222111211212221111111111111111111111", "positions_angstrom": [[7.295, 0.784, 10.02], [1.268, 7.785, 10.093], [9.864, 9.251, 13.498], [3.056, 2.138, 5.551], [9.836, 2.84, 7.844], [6.588, 8.017, 8.8], [7.012, 7.466, 14.109], [6.633, 6.939, 7.596], [2.759, 8.226, 9.591], [5.746, 5.693, 7.108], [6.129, 4.214, 12.392], [9.728, 3.36, 6.289], [9.217, 9.747, 10.824], [3.771, 9.425, 13.226], [7.892, 8.933, 8.646], [2.369, 0.066, 11.265], [4.562, 0.267, 6.718], [6.863, 2.815, 7.784], [7.918, 6.46, 11.257], [4.014, 2.088, 14.229], [6.561, 4.321, 13.93], [6.913, 7.259, 10.221], [1.737, 2.535, 6.384], [1.404, 1.349, 7.461], [3.181, 6.99, 6.964], [0.624, 6.276, 10.28], [0.522, 5.616, 8.793], [4.098, 9.515, 7.585], [9.305, 10.373, 12.352], [7.814, 7.22, 12.707], [2.936, 9.624, 8.736], [5.341, 8.984, 8.474], [10.031, 4.957, 6.414], [0.05, 0.916, 12.32], [1.696, 6.51, 6.562], [1.3, 1.28, 11.387], [3.774, 8.46, 10.845], [5.427, 7.492, 13.835], [3.284, 7.019, 8.598], [5.412, 4.876, 8.47], [3.775, 9.88, 11.662], [0.7, 1.702, 9.932], [7.197, 4.999, 11.418], [1.871, 3.975, 7.153], [4.551, 4.78, 12.027], [6.883, 3.196, 6.189], [3.03, 5.338, 12.358], [2.587, 2.763, 13.753], [3.531, 8.483, 6.462], [2.501, 4.423, 13.62], [0.426, 2.668, 5.429], [3.891, 7.944, 13.875], [5.512, 3.273, 8.584], [0.095, 1.511, 8.416], [7.453, 6.4, 15.23], [9.559, 6.35, 10.87], [1.779, 5.487, 11.245], [7.956, 0.464, 12.897], [6.562, 4.777, 6.059], [5.061, 0.328, 11.386], [6.345, 2.556, 12.153], [8.448, 10.226, 9.46], [9.449, 0.382, 8.318], [4.343, 6.039, 6.384], [8.344, 2.953, 5.581], [6.118, 1.48, 10.917], [5.38, 2.59, 9.998], [3.013, 6.828, 13.059], [0.892, 5.282, 7.254], [4.426, 1.811, 6.342], [4.299, 2.592, 7.765], [5.72, 2.302, 5.494], [7.371, 1.817, 24.141], [0.235, 3.028, 20.357], [2.118, 0.674, 24.561], [0.485, 8.103, 20.449], [3.87, 1.824, 24.141], [5.6, 9.56, 20.967], [9.249, 0.138, 19.21], [2.115, 5.927, 24.569], [0.368, 3.077, 22.562], [9.118, 8.367, 24.51], [4.787, 6.015, 16.247], [3.564, 7.208, 18.386], [3.823, 3.226, 20.451], [5.623, 0.673, 24.564], [7.449, 3.557, 19.143], [5.869, 8.735, 18.657], [3.792, 4.51, 18.983], [7.105, 2.288, 20.512], [7.269, 0.618, 19.158], [0.366, 5.602, 22.754], [3.866, 7.077, 24.138], [1.937, 0.323, 19.196], [9.119, 9.735, 23.032], [7.471, 5.389, 20.232], [7.261, 8.467, 20.2], [5.761, 4.099, 20.976], [9.129, 7.001, 17.785], [5.909, 6.908, 20.503], [9.116, 5.925, 24.571], [0.367, 1.82, 24.142], [5.619, 9.738, 23.036], [5.106, 1.784, 19.758], [5.618, 5.929, 24.568], [1.959, 9.583, 20.925], [3.784, 3.27, 16.695], [2.016, 4.375, 20.91], [7.37, 0.352, 22.743], [5.617, 3.116, 24.516], [9.119, 3.112, 24.524], [2.117, 9.741, 23.032], [2.115, 8.368, 24.504], [0.367, 8.328, 22.552], [7.369, 7.074, 24.141], [0.367, 0.355, 22.746], [9.118, 4.484, 23.049], [7.377, 3.075, 22.562], [5.614, 8.37, 24.51], [5.096, 0.936, 16.59], [3.869, 8.329, 22.552], [0.162, 1.508, 18.734], [2.038, 5.542, 19.083], [0.336, 6.813, 18.796], [9.073, 1.71, 20.629], [5.396, 0.135, 18.464], [8.737, 7.006, 20.373], [7.373, 8.324, 22.554], [3.867, 5.602, 22.755], [3.658, 9.819, 19.029], [3.871, 0.355, 22.748], [5.618, 4.49, 23.046], [2.12, 3.115, 24.516], [0.465, 9.469, 18.917], [9.153, 4.376, 20.963], [7.511, 5.986, 18.308], [0.366, 7.076, 24.138], [0.629, 4.115, 18.738], [4.181, 8.147, 20.25], [9.117, 0.669, 24.562], [9.139, 9.521, 20.886], [7.37, 5.601, 22.755], [2.115, 4.488, 23.045], [3.87, 3.077, 22.559], [2.127, 2.399, 12.228], [7.411, 8.915, 14.798], [9.103, 9.365, 15.096], [9.168, 0.317, 15.872], [5.948, 4.262, 17.371], [0.73, 6.31, 14.727], [3.503, 1.809, 16.125], [0.001, 2.841, 16.694], [8.346, 4.804, 15.072], [9.808, 8.103, 16.02], [3.186, 8.0, 15.35], [9.537, 5.431, 16.325], [9.453, 4.675, 13.872], [2.173, 1.933, 20.339], [2.272, 7.061, 20.505], [2.488, 1.023, 17.285], [1.754, 2.314, 15.064], [8.465, 8.821, 18.42], [2.122, 5.765, 16.771], [6.654, 1.638, 14.465], [7.995, 3.323, 15.88], [3.47, 6.816, 16.714]]}, "structure_after_r2SCAN": {"cell_angstrom": [10.5, 10.5, 30.0], "elements": "O O O O O Si Si O Si Si Si Si O O O O O O Si O O O Si O Si Si O Si Si O O O O O O Si O O O O Si O O O O Si Si Si O O O Si Si Si O O O O O O O Si O O O Si O O Si Si O O Hf Hf O Hf Hf O Hf O O O O O Hf O O O O Hf O O Hf Hf Hf Hf Hf O Hf O O Hf Hf O O O O O O O O Hf O O Hf O Hf O O O O O Hf O O Hf O O O O O Hf O O O O Hf O Hf O O O Hf O O O V O Sr Sr V Sr V O O O O O O O O O O Sr O V", "tags": "1110001010101101001111000100110001011100111010110101001111011100011100002121211222111211111221211111222121112222222222212111111221222111211212221111111111111111111111", "positions_angstrom": [[7.188, 0.791, 9.815], [1.245, 7.791, 10.084], [9.338, 9.753, 13.48], [3.056, 2.138, 5.551], [9.836, 2.84, 7.844], [6.588, 8.017, 8.8], [6.758, 7.37, 13.994], [6.633, 6.939, 7.596], [2.743, 8.232, 9.585], [5.746, 5.693, 7.108], [5.878, 4.35, 12.18], [9.728, 3.36, 6.289], [9.134, 9.853, 10.779], [3.644, 9.502, 13.207], [7.892, 8.933, 8.646], [2.227, 0.128, 11.325], [4.562, 0.267, 6.718], [6.863, 2.815, 7.784], [7.81, 6.447, 11.201], [3.689, 2.127, 14.232], [6.208, 4.906, 13.649], [6.826, 7.331, 10.244], [1.737, 2.535, 6.384], [1.404, 1.349, 7.461], [3.181, 6.99, 6.964], [0.521, 6.314, 10.241], [0.522, 5.616, 8.793], [4.098, 9.515, 7.585], [8.979, 10.701, 12.167], [7.728, 7.149, 12.68], [2.936, 9.624, 8.736], [5.341, 8.984, 8.474], [10.031, 4.957, 6.414], [-0.208, 1.17, 12.229], [1.696, 6.51, 6.562], [1.162, 1.359, 11.378], [3.734, 8.57, 10.835], [5.206, 7.493, 13.643], [3.284, 7.019, 8.598], [5.412, 4.876, 8.47], [3.69, 9.994, 11.644], [0.669, 1.749, 9.901], [7.036, 5.01, 11.211], [1.871, 3.975, 7.153], [4.314, 4.836, 11.787], [6.883, 3.196, 6.189], [2.845, 5.383, 12.249], [2.343, 2.849, 13.667], [3.531, 8.483, 6.462], [2.345, 4.496, 13.546], [0.426, 2.668, 5.429], [3.676, 7.956, 13.724], [5.512, 3.273, 8.584], [0.095, 1.511, 8.416], [7.256, 6.442, 15.202], [9.453, 6.389, 10.817], [1.542, 5.448, 11.226], [7.484, 0.847, 12.248], [6.562, 4.777, 6.059], [4.997, 0.444, 11.478], [6.096, 2.727, 12.277], [8.38, 10.272, 9.385], [9.449, 0.382, 8.318], [4.343, 6.039, 6.384], [8.344, 2.953, 5.581], [6.277, 1.487, 11.074], [5.552, 2.597, 10.02], [2.835, 6.908, 12.811], [0.892, 5.282, 7.254], [4.426, 1.811, 6.342], [4.299, 2.592, 7.765], [5.72, 2.302, 5.494], [6.758, 1.494, 23.536], [-0.345, 2.691, 19.773], [1.505, 0.351, 23.955], [-0.179, 7.803, 19.834], [3.257, 1.501, 23.536], [4.994, 9.27, 20.352], [8.666, -0.153, 18.505], [1.502, 5.604, 23.963], [-0.246, 2.754, 21.957], [8.505, 8.044, 23.905], [4.27, 5.593, 15.744], [3.071, 6.867, 17.895], [3.209, 2.899, 19.856], [5.01, 0.35, 23.959], [6.872, 3.157, 18.558], [5.29, 8.325, 18.113], [3.25, 4.355, 18.525], [6.538, 1.921, 19.956], [6.677, 0.227, 18.648], [-0.248, 5.279, 22.149], [3.252, 6.754, 23.533], [1.335, -0.049, 18.64], [8.505, 9.412, 22.427], [6.834, 5.01, 19.663], [6.687, 8.159, 19.628], [5.176, 3.765, 20.371], [8.397, 6.616, 17.294], [5.326, 6.582, 20.008], [8.502, 5.602, 23.966], [-0.246, 1.497, 23.536], [5.006, 9.415, 22.43], [4.531, 1.477, 19.211], [5.004, 5.606, 23.963], [1.246, 9.317, 20.343], [2.862, 2.402, 17.044], [1.397, 4.056, 20.323], [6.757, 0.029, 22.138], [5.004, 2.792, 23.91], [8.506, 2.789, 23.919], [1.504, 9.418, 22.427], [1.502, 8.045, 23.899], [-0.246, 8.005, 21.946], [6.755, 6.751, 23.535], [-0.246, 0.032, 22.141], [8.504, 4.161, 22.444], [6.764, 2.752, 21.957], [5.001, 8.047, 23.905], [4.438, 0.464, 16.186], [3.256, 8.006, 21.947], [-0.35, 1.223, 18.178], [1.415, 5.272, 18.55], [-0.283, 6.504, 18.213], [8.507, 1.365, 20.009], [4.798, -0.278, 18.049], [8.114, 6.652, 19.664], [6.76, 8.001, 21.949], [3.254, 5.278, 22.15], [3.042, 9.446, 18.534], [3.258, 0.032, 22.143], [5.005, 4.166, 22.441], [1.507, 2.792, 23.911], [-0.152, 9.148, 18.294], [8.538, 4.039, 20.361], [6.786, 5.558, 17.75], [-0.247, 6.753, 23.533], [0.032, 3.821, 18.182], [3.626, 7.753, 19.727], [8.504, 0.346, 23.957], [8.533, 9.18, 20.259], [6.757, 5.278, 22.149], [1.502, 4.165, 22.44], [3.257, 2.754, 21.954], [1.994, 2.522, 12.115], [7.074, 8.934, 14.545], [8.727, 9.331, 15.06], [8.621, 0.13, 16.134], [5.097, 3.748, 17.025], [0.13, 5.948, 14.354], [2.782, 1.284, 15.864], [-0.673, 2.612, 16.214], [7.734, 4.58, 14.707], [9.505, 7.948, 15.575], [2.939, 7.909, 15.161], [9.032, 5.05, 15.939], [8.864, 4.354, 13.524], [1.617, 1.609, 19.723], [1.648, 6.795, 19.936], [1.693, 0.152, 16.459], [1.318, 2.299, 14.788], [7.843, 8.476, 17.799], [1.584, 5.516, 16.266], [5.946, 1.058, 14.232], [7.227, 3.078, 15.336], [3.014, 6.479, 16.255]]}, "run_times": ["melt and quench of 2 cells with the learned potential PET-MAD, 64 runs (166 atoms): 2,007 to 5,670 s each on 4 vCPUs (AMD EPYC, Intel Xeon).", "r²SCAN relaxation, 128 runs (166 atoms): 115 to 1,144 s each on 16 vCPUs (AMD EPYC, Intel Xeon).", "HSE06 single point, 4 runs (166 atoms): 723 to 1,045 s each on 16 vCPUs (AMD EPYC, Intel Xeon)."]}